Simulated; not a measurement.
{"formula": "K2Tl2SnO6", "space_group": "C2/m", "property": "electric field gradients and quadrupole couplings", "method": {"name": "r²SCAN", "program": "dft", "known_error": "In our tests on 74 crystals, 83 quadrupole couplings of various elements lay typically 10% from the measured ones, and within 25% four times in five, though small ones can be far off."}, "notes": ["The gradients are for atoms at rest. Vzz is the tensor's principal value of largest size. A coupling is the size of eQVzz/h, for the isotope's tabulated quadrupole moment Q (Stone, IAEA, INDC(NDS)-0833, 2021). A site's number counts its element's sites in the structure's order.", "Spin–orbit coupling is left out, which can move the gradients at and beside Tl and Sn. In our tests it moved some heavy elements' by next to nothing, and Bi's in Bi₂Se₃ by over half.", "We haven't compared a gradient at Tl with measurement, so the known error doesn't cover it.", "The remaining notes are on the crystal's structure and ground state.", "The gap of an oxide of Zn, Cd, In or tetravalent Sn in r²SCAN is often half the real one."], "values": {"sites": {"K": {"Vzz_1e21_V_per_m2": -3.39, "asymmetry": 0.24, "Vzz_axis": "at 45° to its shortest bond (to O)", "isotope": "39K", "quadrupole_coupling_size_MHz": 4.94, "highest_NQR_line_MHz": 2.49}, "Tl": {"Vzz_1e21_V_per_m2": 16.5, "asymmetry": 0.22}, "Sn": {"Vzz_1e21_V_per_m2": 4.94, "asymmetry": 0.08}, "O1": {"Vzz_1e21_V_per_m2": -3.89, "asymmetry": 0.74, "isotope": "17O", "quadrupole_coupling_size_MHz": 2.41, "highest_NQR_line_MHz": 0.664}, "O2": {"Vzz_1e21_V_per_m2": -3.99, "asymmetry": 0.6, "isotope": "17O", "quadrupole_coupling_size_MHz": 2.47, "highest_NQR_line_MHz": 0.699}}}, "structure": {"cell": {"a": 5.812, "b": 9.913, "c": 6.58, "beta": 108.04}, "sites": [["K", "4g", 0, 0.1723, 0], ["Tl", "4h", 0, 0.3347, 0.5], ["Sn", "2c", 0, 0, 0.5], ["O", "4i", 0.2414, 0, 0.3208], ["O", "8j", 0.2138, 0.156, 0.6822]], "relaxed_in": "r²SCAN", "starting_structure": "a calculated one from the Alexandria database"}, "ground_state": {"method": "r²SCAN", "program": "dft", "energy_above_hull_meV_per_atom": 5, "magnetic_order": "none"}, "run_times": {"this_property": ["r²SCAN single point with electric field gradients (11 atoms, 245 k-points): 28 s on 4 vCPUs (Intel Xeon)."]}}